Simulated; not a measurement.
{"formula": "Zr2TaAg", "space_group": "Pmmm", "property": "orbital make-up of the electronic states", "method": {"name": "r²SCAN, with Löwdin's projections of the states", "program": "our DFT code", "known_error": "In our tests on 61 crystals, our DFT code and VASP agreed within 0.05 eV on a centre and 1 point on a share nine times in ten, but another choice of orbitals often changes a share by 10 to 60% of itself, and typically moves a centre by 0.1 eV, or by 0.3 for an early metal's d and 0.7 for a metal's p."}, "notes": ["Our DFT code projects the states on free atoms' orbitals, made orthogonal by Löwdin's method, and our own script averages over energy, so counts and shares are approximate.", "A shell's centre is the mean energy of the middle 80% of its filled states, over all its element's atoms, and its marks are the means around their 10% and 90% points. Its count includes its share of the bonds, so a formally empty shell has one too.", "Energies are from the Fermi level, and states are counted down to −12 eV, or −17 for Zr 4d and Ta 5d. A shell may have gaps between its marks, so its centre is a mean and needn't be a level. Weight in a distant band can pull a mark far out, and the centre too.", "Densities of states are of both spins, and are converged to about 5%, except beside narrow peaks and in dips. Those at the Fermi level are averaged over about 0.1 eV, so beside a steep edge they take in its tail.", "The rest of the states lies in shells that aren't named, such as most elements' outer s, or in no orbital, as between the atoms. Most metals' empty p shells aren't projected on, so their neighbours' counts and shares take in part of that weight.", "These states are calculated without spin–orbit coupling, which would split Ta 5d."], "values": {"filled_shells": {"Zr 4d": {"electrons_per_atom": 3.1, "centre_eV": -1.69, "lower_mark_eV": -4.2, "upper_mark_eV": -0.4}, "Ta 5d": {"electrons_per_atom": 4.0, "centre_eV": -1.6, "lower_mark_eV": -3.1, "upper_mark_eV": -0.5}, "Ag 4d": {"electrons_per_atom": 9.7, "centre_eV": -5.39, "lower_mark_eV": -5.8, "upper_mark_eV": -4.6}}, "states_at_the_fermi_level_per_eV_per_atom": 0.8, "mean_states_per_eV_per_atom_in_ranges_from_the_fermi_level": {"−1.5 to 0 eV": 1.0, "−0.3 to 0 eV": 0.76, "0 to 0.3 eV": 0.88, "0 to 1.5 eV": 0.86}, "shares_at_the_fermi_level_percent": {"Zr 4d": 50, "Ta 5d": 26, "Ag 4d": 2, "the rest": 22}, "states_at_the_fermi_level_per_eV_per_atom_of_its_element": {"Zr 4d": 0.8, "Ta 5d": 0.82, "Ag 4d": 0.066}}, "structure": {"cell": {"a": 3.172, "b": 3.51, "c": 7.325}, "sites": [["Zr", "2q", 0, 0, 0.2408], ["Ta", "1f", 0.5, 0.5, 0], ["Ag", "1h", 0.5, 0.5, 0.5]], "relaxed_in": "r²SCAN", "starting_structure": "a calculated one from the Alexandria database"}, "ground_state": {"method": "r²SCAN", "program": "our DFT code", "energy_above_hull_meV_per_atom": 94, "magnetic_order": "none"}, "notes_on_the_results": {"notes": ["Within 1.5 eV of the Fermi level the density of states, per eV and atom and averaged over about 0.1 eV, is highest (1.29) at +0.45 eV. Within 1.5 eV of the Fermi level it is lowest (0.65) at +0.85 eV."]}, "run_times": {"this_property": ["Our DFT code, r²SCAN single point with density of states (4 atoms, 550 k-points, 3,591-point k-mesh for the density of states): 76 s on 4 vCPUs (Intel Xeon)."]}}